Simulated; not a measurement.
{"formula": "GdI2", "space_group": "P6_3/mmc", "property": "effective masses", "method": {"name": "r²SCAN+rVV10 without spin–orbit coupling or phonons, as the bare bands' conductivity masses, averaged over each edge's carriers at 300 K", "program": "The DFT code and BoltzTraP2 26.3.1"}, "notes": ["A carrier's mass is the harmonic mean over directions.", "The distance to the next band is the least at one k-point, among the states within 0.1 eV of the edge.", "Spin–orbit coupling on its heavy atoms can change the masses markedly.", "The moments are held in their order, which a real crystal may have lost at 300 K. Another order, even of nearly the same energy, can halve or double a heavy mass.", "Values are capped at 50 mₑ. A heavier mass is only rough, and the interpolation's noise can make it far too light.", "The remaining notes are on the crystal's structure and ground state.", "With spin–orbit coupling a gap in r²SCAN+rVV10 is usually too narrow, so it needn't be nearer the real one than the gap without.", "r²SCAN+rVV10 can choose the wrong magnetic order, or give one to a crystal that really has none."], "caution": "Some of these results are doubtful; see the notes after them.", "structure": {"cell": {"a": 4.085, "c": 15.13}, "sites": [["Gd", "2b", 0, 0, 0.25], ["I", "4f", "1/3", "2/3", 0.1145]], "relaxed_in": "r²SCAN+rVV10", "starting_structure": "a calculated one, made by putting other elements into a structure from the Materials Project or the Crystallography Open Database and relaxing it with the learned potential PET-OMat"}, "values": {"electron_mass_mₑ": 43, "electron_masses_by_direction_mₑ": {"in the ab plane": 29, "along c": "over 50"}, "electron_density_of_states_mass_mₑ": 28, "effective_density_of_conduction_states_at_300_K_per_cm3": 3.6e+21, "conduction_bottom_at": "A", "distance_to_the_next_conduction_band_of_its_spin_eV": 0.01, "hole_mass_mₑ": 1.1, "hole_masses_by_direction_mₑ": {"in the ab plane": 0.95, "along c": 1.4}, "hole_density_of_states_mass_mₑ": 1.1, "effective_density_of_valence_states_at_300_K_per_cm3": 3e+19, "valence_top_at": "A", "distance_to_the_next_valence_band_of_its_spin_eV": 2.61}, "ground_state": {"method": "r²SCAN+rVV10", "program": "dft", "energy_above_hull_meV_per_atom": 0, "magnetic_order": "antiferromagnetic", "kind_of_order_is_decided_in_this_method": false}, "notes_on_the_results": {"notes": ["Electrons, whose edge lies at A: 28.7 mₑ in the ab plane and 2400 along c, with a harmonic mean of 42.8. Their density-of-states mass, with all bands and valleys, is 27.6 mₑ. At the edge's own wavevector, the next band of its spin lies 0.16 eV higher. Among the states within 0.1 eV of the edge, that vertical distance falls to about 0.01 eV.", "HSE06 puts the conduction bottom at M, so the electrons' masses may differ from these.", "The remaining notes are on the crystal's structure and ground state.", "The magnetic order is undecided, since the lowest states are too close to rank with confidence.", "The gap depends on the order: in r²SCAN+rVV10 and on the same k-points, another state, with a net moment of 8.0 μB per formula unit, has a gap that is 0.29 eV narrower.", "At its size, the gap in r²SCAN+rVV10 is typically 20 to 40% too narrow, by our tests, and can be under half the real one."], "on_the_method": {"known_error": "We have no test on magnets or on bands as narrow as its electrons', whose masses depend strongly on the functional, and whose real carriers often hop as small polarons."}}, "run_times": {"this_property": ["r²SCAN+rVV10 single point with band energies, 2 runs (6 atoms, 243 k-points, spin-polarised): 25 s (bands at 28 k-points) and 36 s (bands at 1 k-point) on 4 vCPUs (Intel Xeon).", "r²SCAN+rVV10 single point with band energies, 4 runs (6 atoms, 243 k-points, spin-polarised): from 21 s (bands at 54 k-points) to 53 s (bands at 320 k-points) on 16 vCPUs (Intel Xeon), summing to 2.5 min.", "BoltzTraP2, band interpolation and Boltzmann transport (6 atoms, 18 bands, 164 irreducible k-points): 12 s on 4 vCPUs (AMD EPYC).", "Together these used 44 vCPU-minutes."]}}